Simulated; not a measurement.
{"formula": "Sc3AlO6", "space_group": "R-3", "property": "electric field gradients and quadrupole couplings", "method": {"name": "r²SCAN", "program": "dft", "known_error": "In our tests on 74 crystals, 83 quadrupole couplings of various elements lay typically 10% from the measured ones, and within 25% four times in five, though small ones can be far off."}, "notes": ["The gradients are for atoms at rest. Vzz is the tensor's principal value of largest size. A coupling is the size of eQVzz/h, for the isotope's tabulated quadrupole moment Q (Stone, IAEA, INDC(NDS)-0833, 2021). A site's number counts its element's sites in the structure's order.", "The remaining notes are on the crystal's structure and ground state.", "The gap in r²SCAN is typically 20 to 30% too narrow, by our tests."], "values": {"sites": {"Sc": {"Vzz_1e21_V_per_m2": -3.11, "asymmetry": 0.37, "isotope": "45Sc", "quadrupole_coupling_size_MHz": 16.6, "highest_NQR_line_MHz": 3.5}, "Al1": {"Vzz_1e21_V_per_m2": -0.42, "asymmetry": 0.0, "Vzz_axis": "along c", "isotope": "27Al", "quadrupole_coupling_size_MHz": 1.49, "highest_NQR_line_MHz": 0.446}, "Al2": {"Vzz_1e21_V_per_m2": 0.81, "asymmetry": 0.0, "Vzz_axis": "along c", "isotope": "27Al", "quadrupole_coupling_size_MHz": 2.88, "highest_NQR_line_MHz": 0.864}, "O1": {"Vzz_1e21_V_per_m2": -1.23, "asymmetry": 0.62, "isotope": "17O", "quadrupole_coupling_size_MHz": 0.76, "highest_NQR_line_MHz": 0.214}, "O2": {"Vzz_1e21_V_per_m2": 1.52, "asymmetry": 0.63, "isotope": "17O", "quadrupole_coupling_size_MHz": 0.94, "highest_NQR_line_MHz": 0.264}}}, "structure": {"cell": {"a": 8.681, "c": 10.099}, "sites": [["Sc", "18f", 0.0422, 0.268, 0.205], ["Al", "3a", 0, 0, 0], ["Al", "3b", 0, 0, 0.5], ["O", "18f", 0.0269, 0.1845, 0.8843], ["O", "18f", 0.0263, 0.202, 0.4011]], "relaxed_in": "r²SCAN", "starting_structure": "a calculated one from the Alexandria database"}, "ground_state": {"method": "r²SCAN", "program": "dft", "energy_above_hull_meV_per_atom": 0, "magnetic_order": "none"}, "notes_on_the_results": {"notes": ["By Löwdin's projections, Al1's p orbital along the axis of Vzz holds 0.47 electrons, and the two across it 0.46 each on average; Al2's p orbital along the axis of Vzz holds 0.43 electrons, and the two across it 0.46 each on average. These counts move charge from anions to cations, so they compare only between sites with like neighbours, and to about 0.03 electron. So small an imbalance says little about the gradient."]}, "run_times": {"this_property": ["r²SCAN single point with electric field gradients (20 atoms, 196 k-points): 5 s on 16 vCPUs (AMD EPYC).", "r²SCAN single point (20 atoms, 196 k-points): 4 s on 16 vCPUs (AMD EPYC).", "Together these used 2.4 vCPU-minutes."]}}